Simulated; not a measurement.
{"formula": "Zr3Ti3CoAs2", "space_group": "P-62m", "property": "relaxed structure and formation energy", "method": {"name": "r²SCAN", "program": "dft", "known_error": "On compounds other than oxides and halides in our tests, it missed measured formation enthalpies by 0.06 eV per atom and volumes by 1.6% on average. Its competing phases and elements may have used any of our builds. Put on one zero, their energies agreed within 0.13 meV per atom in nine of ten, but about one magnetic run in fifty ended in another state."}, "notes": ["A learned potential took the relaxation's first steps, and DFT finished it. No distortion of lower symmetry was looked for, except any that an order of spins or orbitals brings, so the crystal may be unstable against one.", "The hull is built from a list of measured and predicted phases of these elements, in the same method. Most of those were relaxed by a learned potential and then loosely by DFT, which in a few left the potential's cell as it was.", "In our tests the cohesive energies of 22 transition metals missed by 0.4 eV per atom on average, and a compound carries its elements' errors in proportion.", "The states at the Fermi level are averaged over about 0.1 eV.", "Our list of phases has no other structure of this formula, so none was compared.", "r²SCAN puts the magnetic metals Cr, Fe and Co too low in energy beside many of their compounds, so one that has been made can seem unstable, most of all where that element is among its competing phases. In our tests, the formation energies of CoSb, Co₂P, Zr₂Co, HfCo₂, FeGe, FeSi and Cr₃Si lay about 0.1 to 0.2 eV per atom above measured ones, but those of Pt's alloys with Cr or Fe (CrPt₃, FePt, FePt₃ and Fe₃Pt) lay about as far below."], "structure": {"cell": {"a": 7.143, "c": 3.543}, "sites": [["Zr", "3f", 0.4095, 0, 0], ["Ti", "3g", 0.7624, 0, 0.5], ["Co", "1a", 0, 0, 0], ["As", "2d", "1/3", "2/3", 0.5]], "relaxed_in": "r²SCAN", "before_relaxation": {"source": "a calculated one from the Open Quantum Materials Database", "space_group": "P-62m", "cell": {"a": 7.175, "c": 3.536}, "sites": [["Zr", "3f", 0.4094, 0, 0], ["Ti", "3g", 0.7612, 0, 0.5], ["Co", "1a", 0, 0, 0], ["As", "2d", "1/3", "2/3", 0.5]]}}, "values": {"formation_energy_eV_per_atom": -0.81, "energy_above_hull_meV_per_atom": 16, "cohesive_energy_eV_per_atom": 5.43, "band_gap_eV": 0.0, "states_at_fermi_level_per_eV_per_atom": 1.01, "unenhanced_sommerfeld_coefficient_mJ_per_K2_per_mol_of_atoms": 2.39, "density_g_per_cm3": 6.64, "volume_Å3_per_atom": 17.39, "magnetic_order": "none", "list_of_orders": [{"order": "parallel spins", "energy_meV_per_magnetic_atom": -0.6}, {"order": "no moments", "energy_meV_per_magnetic_atom": 0}], "dimensions_of_bonding": 3, "is_polar": false, "nearest_neighbours_Å": {"Ti–Co": 2.45, "Ti–As": 2.79, "Zr–As": 2.79}, "neighbours": {"Zr": "4 As at 2.79 Å, 1 Co at 2.93 Å, 6 Ti (2 at 3.08 and 4 at 3.10 Å) and 6 Zr (2 at 3.54 and 4 at 3.74 Å)", "Ti": "2 Co at 2.45 Å (92° apart), 2 As at 2.79 Å, 2 Ti at 2.94 Å and 6 Zr (2 at 3.08 and 4 at 3.10 Å)", "Co": "6 Ti at 2.45 Å and 3 Zr at 2.93 Å", "As": "3 Ti at 2.79 Å and 6 Zr at 2.79 Å"}, "shortest_distances_of_other_pairs_Å": {"Co–Co": 3.54}, "lowest_mixture_of_other_formulas": [{"formula": "ZrTiAs", "space_group": "I4/mmm", "share_of_atoms": 0.5, "formation_energy_eV_per_atom": -1.1, "structure_is_from": "the Materials Project"}, {"formula": "Zr3As", "space_group": "P4_2/n", "share_of_atoms": 0.222, "formation_energy_eV_per_atom": -0.834, "structure_is_from": "the Materials Project"}, {"formula": "TiCo", "space_group": "Pm-3m", "share_of_atoms": 0.222, "formation_energy_eV_per_atom": -0.408, "structure_is_from": "the Materials Project"}, {"formula": "Ti", "share_of_atoms": 0.056}], "energy_above_that_mixture_meV_per_atom": 16}, "notes_on_the_results": {"notes": ["Through its 4 As, Zr shares edges with 6 Zr, and corners with 8 Zr (Zr–As–Zr 135°). That count leaves out Ti and Co.", "The formation energy is relative to ω-Zr (lower in r²SCAN than its usual form), ω-Ti (lower in r²SCAN than its usual form), ferromagnetic fcc Co (lower in r²SCAN than its usual form) and black As (not its usual form).", "This is the lowest state found from five collinear starts. The list's distances and energies, per Ti or Co atom, are from rougher runs with fewer k-points, on the structure relaxed from parallel spins. The differences below zero are too small for those runs to tell, and the lowest had no final run."]}, "run_times": {"relaxation_and_ground_state": ["The learned potential PET-OMat, first guess at the structure, which DFT may not use (9 atoms): 12 s on 4 vCPUs (AMD EPYC).", "r²SCAN single point, 12 runs: from 11 s (9 atoms, 250 k-points, light settings) to 2.2 min (18 atoms, 5×5×5 k-mesh, spin-polarised, light settings) on 4 vCPUs (AMD EPYC), summing to 9.1 min.", "r²SCAN single point, 2 runs (18 atoms, 180 k-points, spin-polarised, light settings): 27 to 55 s each on 16 vCPUs (AMD EPYC).", "r²SCAN relaxation (9 atoms, 270 k-points, 6 steps): 36 s on 4 vCPUs (AMD EPYC).", "r²SCAN single point with band energies (9 atoms, 396 k-points, bands at 140 k-points): 12 s on 16 vCPUs (AMD EPYC).", "Together these used 65 vCPU-minutes."]}}